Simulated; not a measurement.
{"formula": "AgAu4Bi", "space_group": "F-43m", "property": "Mössbauer parameters", "of": {"nucleus": "197Au"}, "method": {"name": "r²SCAN", "program": "dft", "known_error": "Those of linear gold(I) were 11 to 38% too small, and those of square-planar gold(III) up to 1.9 mm/s off, most of all where the measured one is near zero."}, "notes": ["Spin–orbit coupling is left out, which can move the gradients at and beside Au and Bi. In our tests it moved some heavy elements' by next to nothing, and Bi's in Bi₂Se₃ by over half."], "values": {"sites": {"Au": {"isomer_shift_mm_per_s": null, "quadrupole_splitting_mm_per_s": -2.52, "Vzz_1e21_V_per_m2": -23.8, "asymmetry": 0, "Vzz_axis": "along ⟨111⟩"}}}, "structure": {"cell": {"a": 7.859}, "sites": [["Ag", "4a", 0, 0, 0], ["Au", "16e", 0.6255, 0.6255, 0.6255], ["Bi", "4c", 0.25, 0.25, 0.25]], "relaxed_in": "r²SCAN", "starting_structure": "a calculated one from the Alexandria database"}, "ground_state": {"method": "r²SCAN", "program": "dft", "energy_above_hull_meV_per_atom": 109, "magnetic_order": "none"}, "notes_on_the_results": {"notes": ["The parameters are for atoms at rest. Velocities are for the γ ray of 77.3 keV. The splitting has the sign of eQVzz, for the ground level's tabulated quadrupole moment Q of +547 mb (Stone, IAEA, INDC(NDS)-0833, 2021).", "At Au the isomer shift comes out as +0.52 mm/s.", "By Löwdin's projections in the DFT code, Au's d orbitals hold 9.76 electrons, and dxy + dx²−y² − (dxz + dyz)/2 − dz² is +0.03, with z along the axis of Vzz. These counts move charge from anions to cations, so they compare only between sites with like neighbours, and to about 0.03 electron. A positive imbalance makes Vzz more positive, but uneven p orbitals, which aren't counted, often outweigh it.", "The isomer shift is against a source in Pt, from the density at the nucleus by a straight line that is fitted to the measured shifts of 12 sites. It misses those by nearly a fifth of their range, so the shift isn't given as a value."]}, "run_times": {"this_property": ["r²SCAN single point with electric field gradients (6 atoms, 15×15×15 k-mesh): 70 s on 4 vCPUs (Intel Xeon).", "r²SCAN single point with electric field gradients on a coarser k-mesh as a check (6 atoms, 12×12×12 k-mesh): 62 s on 4 vCPUs (Intel Xeon).", "r²SCAN single point (6 atoms, 9×9×9 k-mesh): 7 s on 4 vCPUs (AMD EPYC).", "Together these used 9.3 vCPU-minutes."]}}